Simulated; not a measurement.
{"film": "IrSi", "face": "IrSi(011)", "precursor": "Ir(acac)3", "co_reactants": ["SiH2Cl2"], "abbreviations": {"Hacac": "acetylacetone (enol), C5H8O2", "acac": "acetylacetonate, C5H7O2"}, "about": "A calculated cycle of thermal atomic layer deposition (ALD), in growth on one face of the film itself, so it says nothing of nucleation on another material. Its values are calculated, and use a measurement only where they say so. The precursor and the process may never have been tried, and volatility wasn't calculated. * marks an adsorbed species, (g) a gas and (s) a solid. Formulas show which atoms are joined, and no multiple bonds.", "caveat": "In rev-vdW-DF2's tests of this slab with Cl, CO and an adatom, a finer k-mesh than the energies' moved an energy of adsorption by up to 0.03 eV (1.6%), and more held layers by 0.07 eV (4.1%), where the percentages are of those energies' mean size.", "series": ["Thermal ALD on IrSi(011) with SiH2Cl2, in which the metal's precursor changes", "Thermal ALD on IrSi(011) from Ir(acac)3, in which the co-reactant changes", "Thermal ALD from Ir(acac)3 and SiH2Cl2, in which the film or its face changes"], "conditions": "Ir(acac)3 at 10 Pa for 2 s, then SiH2Cl2 at 100 Pa for 10 s, each followed by 5 s in vacuum.", "method": {"slab": "The slab was cut from the crystal at rev-vdW-DF2's lattice (a = 5.556, b = 3.295, c = 6.265 Å), and is 7.4 Å thick, with its lowest 50% of atoms held and Si outermost. In rev-vdW-DF2 it had the lowest surface energy, by only 1 to 3%, of 38 endings of 9 low-index faces that aren't polar, each in its smallest cell, at chemical potentials midway between those of the film's equilibria with its two neighbouring solids.", "dft": "Plane-wave PAW DFT in our DFT code. Each adsorbed fragment and each step was calculated alone on a slab about 11 to 14 Å wide. Learned potentials proposed poses and paths, and rev-vdW-DF2 gave the structures and the adsorbates' harmonic vibrations. r²SCAN+rVV10, optB88-vdW and RPBE are single points on those. optB88-vdW is close kin to rev-vdW-DF2, so their agreement shows little. RPBE has no dispersion, and can leave a molecule unbound on those structures, which acts as a false barrier to its landing, so its kinetics means little for bulky precursors.", "network": "The steps were listed by rule: the loss of each ligand, the scissions of small fragments, chosen transfers of H and of ligands, and the ways to volatile products. A step outside that list may be faster. A metal complex or silane that any of our cycles doses is taken only in the pose in which it lands, even where a step makes it on the face. Some have a form that is lower by 0.2 to about 2 eV, so such a step can be far too slow. A larger ligand breaks down only by the one or two routes that a rough search with the learned potential PET-MAD found easiest, and takes H in one order. That choice matters: for one Ru precursor, adding other cycles' carbon fragments cut the growth 7 to 600 times, and the precursor's own deposition thousands of times.", "rates": "Harmonic transition-state theory, on the adsorbates' own modes less a saddle's lowest, with those under 50 cm⁻¹ raised to that, and ideal gases with their full entropy. There's no tunnelling, and equivalent paths count once. Diffusion and a molecule's landing in its adsorbed state are assumed to have no barrier. An atom joins or leaves a solid, with no barrier, as a bare adatom. On a flat face a lone one usually lies well above the solid, so the last ligand may leave more easily at a real step or island. A metal atom can also do so with one of the face's O, as at a kink, and in a further run with one halogen. Either can give etching, which may or may not be real. Where DFT's layers of a compound film's own elements, or of Al or Zn, gather into islands, atoms also pass straight between those and the solids, which can speed etching as well as growth, though a step's values are a lone adatom's. Other atoms first have to leave theirs.", "simulation": "Our own mean-field rate equations, with 15 sites a nm² and nothing fitted to measurements, ran from the clean face for up to 100 cycles. Residues can go on building up for thousands, so even a growth that isn't marked as still changing may later fall, or stop. By-products never return, one with a metal, Si or B but no C or H leaves no faster than its vapour pressure in that functional allows (where it isn't also a reactant, and the calculated solids and 100 Pa of O2 can make it up; RPBE's is often many powers of ten above the others', and can give false etching), and the face keeps its structure. In a cycle, residues stay on top and block the face, and a solid that their chemical potentials favour is only noted. The precursor was also run by itself, on the steps that all its cycles on this face share, and once more with its metal's carbides, nitrides, oxides and phosphides free to grow and one atomic layer of the film within reach. Any carbon of its own can also become graphite, with no barrier, in a third such run, and in no other. In those three its own O, and its N except on a nitride, are crowded as its other fragments are. No other solid has a surface of its own, so the model can miss the growth of an oxide that ends a real window. The cycles ended sooner only where they repeated exactly, or were very slow to integrate. Any others are marked as still changing if their deposit varied by over 5% plus 0.005 atoms a nm² in the last 30, unless they swing. A swing's mean can depend on the time steps. The metal and each calculated compound of the film's two elements can grow, with no barrier to nucleation or to mixing, though a bare metal atom reaches a compound only through its pure solid, and one atomic layer of the earlier film can react in each cycle, or in the whole of a reactant's run by itself. Many windows rest on that depth. Si or B that nothing takes up stays adsorbed, so its dose limits itself by assumption. Bare foreign adatoms that are under 1e-20 a site name no solid, unless the face also holds islands of them, or bare carbon chains. A gas whose solids weren't calculated is assumed to have another halide's vapour pressure: IrCl3 takes IrI3's. In rev-vdW-DF2 at 300 °C, 37 pairs of one metal's like chlorides, bromides and iodides, of which at least one was under 100 Pa, differed by a mean 0.8 powers of ten (6% of the free energy of vaporisation), and Mo's and Rh's fluorides by up to 4.", "crowding": "A fragment's binding weakens as in DFT's layers of it, or of one with the same two or more atoms other than H, and steeply beyond the densest, which a small cell can make too sharp for a large ligand. Any other, and NH3, is raised by the layer's spreading pressure times its van der Waals footprint, and if it's volatile by at most its binding. Any attraction in DFT's layers is left out, unless single atoms gather into islands. A gas with a calculated vapour pressure counts as volatile above 1e-4 Pa, a sharp switch that can itself start or stop the growth. Only this cycle's own layers lend their curves, so another cycle on this face may crowd the same fragment differently. A molecule that may lie on top of the layer takes almost no room, so one that evaporates slowly can pile up past a layer. A metal complex's saddle is raised as its reactants are, and any other by the mean of its two sides. There are no hydrogen bonds between unlike species, so NH3 and H2O are hindered too much. In 5678 of our rev-vdW-DF2 calculations of a fragment or a saddle in a layer of another, made after this rule was chosen, the mean rise was 0.52 eV, and 0.80 eV by this rule, whose mean error was 0.50 eV (77% of the rises' mean size). 40% of those layers were of O, CO, Cl or F, and 75% on pure metals. A full layer can jam, since a step's products need their whole size in it, which can give a false lack of growth. Growth can be very sensitive to those sizes: making one residue 7% smaller cut one cycle's a hundredfold, and giving fragments that differ only in H their own sizes, in place of one, moved some onsets by over 200 K, in several functionals alike. The model also assumes that H crowds only H, that bare metal atoms crowd only each other, that a co-reactant's own O, N, halogen, Si, B, Al or Zn species crowd only each other (but for O beside a halide or oxide precursor), and that all the rest crowd each other. In DFT's layers those groups do crowd each other. The assumption stands in for a real layer's defects and for reactions on top of it, so the groups' amounts can add up to more than a real face holds. One further run has a single group. Where a layer was calculated in two cells, and its lone fragment binds more strongly in the wider one than in the narrower, that gain is left out, as is any smaller repulsion."}, "checks_against_measurements": ["This model missed our pass mark against published processes (70% of each outcome right, and temperatures within 50 K, better than guessing their median and 75% in order). So did an earlier version, whose cases guided its changes. It ran at its own doses, on flat faces, and is fitted to no case, but wasn't built blind to any. Growth counted, self-limited or not, at any temperature that the paper tried, unless one foreign solid stayed favoured. The figures are rev-vdW-DF2's. Its new cases are too few for a pass. Of 6 processes that grew the metal, it grew it in 3, but all of those are just old cases with one more dose. In 6 that grew an oxide or a nitride, it grew no metal, but nothing else either. For 7 precursors, its temperatures of decomposition were a mean 219 K from the published ones (42% of the absolute temperature; +162 K with its sign), or 120 K (23%; +40 K) if their carbon can become graphite, against 85 K for guessing their median. Many of the published ones are only upper bounds, and one is disputed. On the old cases, which are no test of the changes, it grew the metal in 19 of the 24 that did (RPBE in 4, and rev-vdW-DF2 in 2 if every adsorbate crowds every other), and wrongly in 3 of the 11 that didn't. It was off by 78 K (16%; +58 K) in 18 lowest reported temperatures of growth, against 47 K for guessing, and by 267 K (50%; +255 K) in 8 of decomposition, or 126 K (24%; +37 K) with graphite, against 86 K. Temperatures outside 50 to 650 °C count as those ends, and without graphite 9 of the 15 precursors didn't decompose below 650 °C. Most of the processes that grew the metal burn the ligands of Ru, Rh or Ir, and none confirms the model's growth from a chloride, or of a silicide or an aluminide.", "Against the tabulated enthalpies of 26 whole reactions of 12 precursors (halides, carbonyls and RuO₄), for each molecule of precursor, the mean absolute error was 1.57 eV (47% of the mean size) in rev-vdW-DF2, 1.59 (47%) in r²SCAN+rVV10, 1.94 (57%) in optB88-vdW and 1.76 (52%) in RPBE. Every one was too far uphill in every method, so the methods' spread doesn't show this error. VASP repeated three of them in all but RPBE, and was a further 0.05 to 0.36 eV uphill (2% to 13% of the error). In rev-vdW-DF2, 93 differences between them of over 0.3 eV (5.1 on average) were 15% off, and 95% had the right sign. So rev-vdW-DF2 missed our pass mark (0.5 eV and 15%). For 3 that burn two precursors' ligands, the mean absolute error was 5.53 eV (8.9% of the mean size) in rev-vdW-DF2, 4.46 (7.1%) in r²SCAN+rVV10, 5.67 (9.1%) in optB88-vdW and 4.88 (7.8%) in RPBE. So rev-vdW-DF2 missed our pass mark (the same).", "Against 15 barriers of small molecules on Ru, Rh, Ir and NiAl, derived from measurements (three are those of functionals that match molecular beams, one of them RPBE), the mean absolute error was 0.41 eV (46% of the mean size) in rev-vdW-DF2, 0.50 (55%) in r²SCAN+rVV10, 0.35 (39%) in optB88-vdW and 0.16 (18%) in RPBE. On average rev-vdW-DF2 put the 7 from the gas 0.56 eV (77%) too low, the 5 splittings on the surface 0.29 eV (31%) too low and the 3 recombinations 0.28 eV (22%) too high. In rev-vdW-DF2, 29 differences between them of over 0.2 eV (0.87 on average) were 58% off, and 86% had the right sign. So rev-vdW-DF2 missed our pass mark (0.2 eV and 25%, with differences under 50% off and 85% right in sign). RPBE met it. Trends between faces are barely tested. No measured case had a halogen, a precursor or a large ligand, or was on Mo or a silicide.", "Against 9 binding energies of H, O and small molecules on Ru, Rh and Ir, derived from measurements, the mean absolute error was 0.33 eV (29% of the mean size) in rev-vdW-DF2, 0.49 (43%) in r²SCAN+rVV10, 0.33 (29%) in optB88-vdW and 0.29 (25%) in RPBE. In rev-vdW-DF2, all of them were too strong. RPBE's error is mostly that of NH₃ and two alkanes, which it binds too weakly or not at all. In rev-vdW-DF2, 7 differences between them of over 0.2 eV (0.61 on average) were 25% off, and 100% had the right sign. So rev-vdW-DF2 missed our pass mark (0.2 eV and 25%, with differences under 50% off and 85% right in sign). Trends between faces are barely tested. No measured case had a halogen, a precursor or a large ligand, or was on Mo or a compound."], "this_network": {"fragments": 80, "steps": {"with a saddle": 106, "with no saddle on their lowest proposed path": 7, "with an estimated top": 5, "dropped, since a fragment of theirs falls apart by itself": 1}, "layers": 17}, "how_steps_are_given": "Each functional's list is the reaction energy and the barrier (electronic, in eV), and log10 of the rate constant per second at 200, 300 and 400 °C. All are for the bare face, and count from reactants that lie apart, so crowding changes them. A rate is the constant times each reactant's coverage, and a landing's is for one site at its dose's pressure. The bonds and the prefactor are rev-vdW-DF2's, and the prefactor goes with the electronic barrier at 300 °C. The lists of fastest steps rank only scissions, chosen transfers and desorption, and not additions or most other reverse steps, which may be faster.", "cycle": {"simulation": "rev-vdW-DF2's at 250 °C", "outcome": "unlimited growth, with solid C favoured", "its last cycle's balance for each Ir atom, to two figures, without traces but with side reactions, which an endless supply of gas can make huge": "Ir(acac)3(g) + 3.6 SiH2Cl2(g) → 0.014 Ir3Si4(s) + 0.023 Ir4Si5(s) + 0.85 IrSi(s) + 1.3 CH3CHCH2(g) + 0.06 CH3CCH(g) + 2.6 SiCl2(g) + 2.7 CH2CO(g) + 1.9 C2H4(g) + 1.5 CO2(g) + 0.13 CO(g) + 2.2 H2(g) + 2.1 HCl(g) + 0.25 H2O(g)", "doubt": "For its gases to leave at 250 °C, the model's crowding has to weaken their binding: SiCl2's by at least 1.1 eV. On a real face they may stay, or react in another way.", "route": "One closed route along that cycle's net flows, for one unit of IrSi. Others run beside it, so its net reaction needn't be the balance.", "net": {"reaction": "Ir(acac)3(g) + SiH2Cl2(g) → IrSi(s) + 3/2 CH3CHCH2(g) + 3 CH2CO(g) + 3/2 C2H4(g) + 3/2 CO2(g) + 2 HCl(g)", "electronic energy, and free energy at 200, 300 and 400 °C with each gas at 1 bar, in eV": {"rev-vdW-DF2": [5.12, -1.36, -2.58, -3.78], "r²SCAN+rVV10": [5.75, -0.74, -1.95, -3.15], "optB88-vdW": [5.39, -1.1, -2.31, -3.52], "RPBE": [2.95, -3.54, -4.75, -5.96]}, "agreement": "The functionals agree on the sign at 300 °C, where they differ by up to 2.80 eV, or 97% of its mean size.", "by_other_methods": {"about": "Enthalpy at 298 K, partly from measurement. The gases and the solid's free atoms are in each method, in Gaussians, with rev-vdW-DF2's vibrations. The atoms condense by their elements' measured enthalpies of sublimation (CRC Handbook, 2000), and a compound forms from its elements in rev-vdW-DF2. It has no spin–orbit coupling, whose lowering of a heavy atom would put deposition further downhill. No rate or simulation uses it. Against the tabulated enthalpies of 12 reductions of gaseous halides and oxides by H₂, the mean absolute error was 0.46 eV (20% of the mean size) in ωB97M-V, 0.55 (23%) in ωB97M(2) and 0.35 (15%) in CCSD(T). So ωB97M-V missed our pass mark (0.5 eV and 15%). On the 26 reactions by which the slabs' methods were checked, the mean absolute error was 0.72 eV (21% of the mean size) in ωB97M-V, 0.85 (25%) in ωB97M(2) and 0.32 (9.4%) in CCSD(T). On the 3 that burn ligands, the mean absolute error was 1.68 eV (2.7% of the mean size) in ωB97M-V, 1.68 (2.7%) in ωB97M(2) and 0.32 (2.1%) in CCSD(T) (on the 1 that gave a value). No scored case had Rh or Ir.", "enthalpy_at_25_°C_eV": {"ωB97M-V": 4.64, "ωB97M(2)": 5.2}}}, "doses": [{"dose": "Ir(acac)3", "sum": "Ir4Si5(s) + Ir(acac)3(g) → 5 IrSi(s) + 3/2 CH3CHCH2(g) + 3 CH2CO(g) + 3/2 C2H4(g) + 3/2 CO2(g)", "steps": [{"step": "Ir(acac)3(g) → Ir(acac)3*", "rev-vdW-DF2": [-1.97, 0.0, 3.6, 3.5, 3.5], "r²SCAN+rVV10": [-2.53, 0.0, 3.6, 3.5, 3.5], "optB88-vdW": [-2.11, 0.0, 3.6, 3.5, 3.5], "RPBE": [0.66, 0.66, -12.2, -10.8, -9.9]}, {"step": "Ir(acac)3* → Ir(acac)2* + acac*", "note": "Its top is the highest of several saddles.", "rev-vdW-DF2": [-3.34, 1.18, 0.9, 3.0, 4.5], "r²SCAN+rVV10": [-3.69, 1.1, 1.6, 3.6, 5.0], "optB88-vdW": [-3.14, 1.26, 0.0, 2.2, 3.9], "RPBE": [-2.54, 1.48, -2.3, 0.3, 2.2], "bonds_at_the_saddle": "Ir–O 2.07 Å", "log10_prefactor": 13.3}, {"step": "Ir(acac)2* → Ir(acac)* + acac*", "rev-vdW-DF2": [-0.49, 0.51, 7.5, 8.5, 9.1], "r²SCAN+rVV10": [-0.57, 0.65, 6.0, 7.2, 8.1], "optB88-vdW": [-0.28, 0.46, 8.1, 8.9, 9.5], "RPBE": [-0.07, 0.36, 9.1, 9.8, 10.3], "bonds_at_the_saddle": "Ir–O 3.24 Å", "log10_prefactor": 12.9}, {"step": "Ir(acac)* → Ir(CH3C(O)CHC(CH2)O)* + H*", "rev-vdW-DF2": [-0.06, 0.68, 6.3, 7.2, 8.0], "r²SCAN+rVV10": [-0.29, 0.72, 5.8, 6.9, 7.7], "optB88-vdW": [0.12, 0.72, 5.8, 6.8, 7.6], "RPBE": [0.12, 0.89, 4.0, 5.4, 6.4], "bonds_at_the_saddle": "C–H 1.66 Å", "log10_prefactor": 13.2}, {"step": "Ir(CH3C(O)CHC(CH2)O)* → Ir* + CH3C(O)CHC(CH2)O*", "note": "Its top is the highest of several saddles.", "rev-vdW-DF2": [-0.16, 1.05, 1.8, 3.8, 5.1], "r²SCAN+rVV10": [-0.19, 1.36, -1.4, 1.1, 2.9], "optB88-vdW": [-0.05, 0.88, 3.7, 5.3, 6.5], "RPBE": [0.21, 0.85, 3.9, 5.5, 6.6], "bonds_at_the_saddle": "Ir–C 3.05 Å", "log10_prefactor": 13.0}, {"step": "acac* → CH3C(O)CHC(CH2)O* + H*", "times": "2", "rev-vdW-DF2": [-0.31, 0.46, 10.2, 10.8, 11.3], "r²SCAN+rVV10": [-0.55, 0.5, 9.7, 10.5, 11.0], "optB88-vdW": [-0.17, 0.34, 11.4, 11.9, 12.2], "RPBE": [-0.15, 0.2, 12.9, 13.1, 13.1], "bonds_at_the_saddle": "C–H 1.42 Å", "log10_prefactor": 14.9}, {"step": "CH3C(O)CHC(CH2)O* → CH3C(O)CHCCH2* + O*", "times": "3", "rev-vdW-DF2": [1.0, 1.42, -0.4, 2.2, 4.0], "r²SCAN+rVV10": [1.21, 1.6, -2.3, 0.6, 2.7], "optB88-vdW": [0.82, 1.22, 1.7, 4.0, 5.5], "RPBE": [0.71, 1.16, 2.4, 4.5, 6.0], "bonds_at_the_saddle": "C–O 2.47 Å", "log10_prefactor": 14.7}, {"step": "CH3C(O)CHCCH2* → CH2CCH* + CH3CO*", "times": "3", "rev-vdW-DF2": [0.27, 0.84, 3.7, 5.2, 6.2], "r²SCAN+rVV10": [-0.1, 0.66, 5.6, 6.7, 7.5], "optB88-vdW": [0.52, 1.0, 2.0, 3.8, 5.0], "RPBE": [0.41, 1.06, 1.3, 3.2, 4.6], "bonds_at_the_saddle": "C–C 2.19 Å", "log10_prefactor": 12.5}, {"step": "CH2CCH* → CHC* + CH2*", "times": "3/2", "rev-vdW-DF2": [0.44, 1.39, -0.7, 1.8, 3.5], "r²SCAN+rVV10": [0.36, 1.69, -3.9, -0.8, 1.3], "optB88-vdW": [0.43, 1.28, 0.4, 2.7, 4.3], "RPBE": [0.4, 1.31, 0.1, 2.5, 4.1], "bonds_at_the_saddle": "C–C 1.93 Å", "log10_prefactor": 14.0}, {"step": "CH3CO* → CH2CO* + H*", "times": "3", "rev-vdW-DF2": [0.3, 1.09, 2.4, 4.2, 5.4], "r²SCAN+rVV10": [0.12, 1.05, 2.8, 4.5, 5.7], "optB88-vdW": [0.44, 1.22, 1.0, 3.0, 4.4], "RPBE": [0.43, 1.28, 0.4, 2.5, 4.0], "bonds_at_the_saddle": "C–H 1.65 Å", "log10_prefactor": 13.7}, {"step": "CH2CO* → CH2CO(g)", "times": "3", "rev-vdW-DF2": [2.06, 2.06, -2.6, 1.0, 3.6], "r²SCAN+rVV10": [2.45, 2.45, -6.8, -2.4, 0.6], "optB88-vdW": [1.93, 1.93, -1.2, 2.2, 4.6], "RPBE": [1.24, 1.24, 6.2, 8.3, 9.8], "log10_prefactor": 19.2}, {"step": "Ir4Si5(s) → 4 IrSi(s) + Si*", "reaction_energy_eV": {"rev-vdW-DF2": -0.02, "r²SCAN+rVV10": 0.09, "optB88-vdW": 0.02, "RPBE": 0.01}}, {"step": "CH2* → CH* + H*", "times": "3/2", "rev-vdW-DF2": [0.76, 1.2, 1.6, 3.6, 5.0], "r²SCAN+rVV10": [0.79, 1.27, 0.8, 3.0, 4.5], "optB88-vdW": [0.79, 1.28, 0.7, 2.9, 4.5], "RPBE": [0.85, 1.28, 0.8, 2.9, 4.5], "bonds_at_the_saddle": "C–H 1.63 Å", "log10_prefactor": 14.2}, {"step": "CH* + O* → HCO*", "times": "3/2", "rev-vdW-DF2": [-1.03, 0.23, 10.5, 11.0, 11.3], "r²SCAN+rVV10": [-1.06, 0.4, 8.7, 9.5, 10.0], "optB88-vdW": [-0.99, 0.16, 11.3, 11.6, 11.8], "RPBE": [-1.14, 0.09, 12.1, 12.2, 12.4], "bonds_at_the_saddle": "C–O 2.22 Å", "log10_prefactor": 13.0}, {"step": "HCO* → CO* + H*", "times": "3/2", "rev-vdW-DF2": [-0.1, 0.98, 4.3, 6.0, 7.2], "r²SCAN+rVV10": [-0.1, 1.13, 2.8, 4.7, 6.1], "optB88-vdW": [-0.07, 0.97, 4.5, 6.1, 7.3], "RPBE": [-0.16, 0.89, 5.3, 6.8, 7.9], "bonds_at_the_saddle": "C–H 1.30 Å", "log10_prefactor": 14.6}, {"step": "CH2CCH* + H* → CH3CCH*", "times": "3/2", "rev-vdW-DF2": [-0.43, 0.55, 7.6, 8.6, 9.2], "r²SCAN+rVV10": [-0.23, 0.81, 4.9, 6.3, 7.3], "optB88-vdW": [-0.62, 0.39, 9.3, 10.0, 10.4], "RPBE": [-0.68, 0.44, 8.8, 9.6, 10.1], "bonds_at_the_saddle": "C–H 1.65 Å", "log10_prefactor": 13.4}, {"step": "CH3CCH* + H* → CH3CHCH*", "times": "3/2", "rev-vdW-DF2": [-0.09, 0.85, 4.0, 5.6, 6.7], "r²SCAN+rVV10": [0.07, 0.96, 2.8, 4.6, 5.8], "optB88-vdW": [-0.19, 0.87, 3.8, 5.4, 6.5], "RPBE": [-0.23, 0.82, 4.3, 5.8, 6.9], "bonds_at_the_saddle": "C–H 1.62 Å", "log10_prefactor": 13.0}, {"step": "CH3CHCH* + H* → CH3CHCH2*", "times": "3/2", "rev-vdW-DF2": [-0.19, 0.55, 7.2, 8.2, 8.9], "r²SCAN+rVV10": [-0.04, 0.78, 4.8, 6.2, 7.2], "optB88-vdW": [-0.32, 0.48, 8.0, 8.8, 9.4], "RPBE": [-0.18, 0.59, 6.8, 7.8, 8.6], "bonds_at_the_saddle": "C–H 1.69 Å", "log10_prefactor": 13.0}, {"step": "CH3CHCH2* → CH3CHCH2(g)", "times": "3/2", "rev-vdW-DF2": [1.16, 1.16, 6.3, 8.3, 9.7], "r²SCAN+rVV10": [1.44, 1.44, 3.3, 5.9, 7.6], "optB88-vdW": [1.09, 1.09, 7.0, 8.9, 10.2], "RPBE": [0.24, 0.24, 13.0, 13.1, 13.1], "log10_prefactor": 18.5}, {"step": "CHC* + H* → C2H2*", "times": "3/2", "rev-vdW-DF2": [-0.57, 0.7, 6.2, 7.4, 8.3], "r²SCAN+rVV10": [-0.43, 1.04, 2.6, 4.5, 5.8], "optB88-vdW": [-0.71, 0.57, 7.6, 8.6, 9.3], "RPBE": [-0.63, 0.61, 7.2, 8.3, 9.0], "bonds_at_the_saddle": "C–H 1.62 Å", "log10_prefactor": 13.6}, {"step": "C2H2* + H* → CH2CH*", "times": "3/2", "rev-vdW-DF2": [-0.19, 0.86, 4.1, 5.6, 6.7], "r²SCAN+rVV10": [-0.09, 0.92, 3.4, 5.1, 6.3], "optB88-vdW": [-0.23, 0.95, 3.1, 4.8, 6.0], "RPBE": [-0.33, 0.84, 4.2, 5.7, 6.8], "bonds_at_the_saddle": "C–H 1.60 Å", "log10_prefactor": 13.2}, {"step": "CH2CH* + H* → C2H4*", "times": "3/2", "rev-vdW-DF2": [-0.15, 0.56, 7.1, 8.2, 8.9], "r²SCAN+rVV10": [0.01, 0.8, 4.6, 6.1, 7.1], "optB88-vdW": [-0.28, 0.49, 7.9, 8.8, 9.4], "RPBE": [-0.21, 0.56, 7.1, 8.2, 8.9], "bonds_at_the_saddle": "C–H 1.67 Å", "log10_prefactor": 13.1}, {"step": "C2H4* → C2H4(g)", "times": "3/2", "rev-vdW-DF2": [1.16, 1.16, 5.3, 7.4, 8.8], "r²SCAN+rVV10": [1.43, 1.43, 2.4, 5.0, 6.7], "optB88-vdW": [1.08, 1.08, 6.2, 8.1, 9.4], "RPBE": [0.47, 0.47, 12.7, 13.1, 13.1], "log10_prefactor": 17.6}, {"step": "CO* + O* → CO2*", "times": "3/2", "rev-vdW-DF2": [-0.41, 0.23, 10.5, 10.9, 11.2], "r²SCAN+rVV10": [-0.5, 0.22, 10.5, 10.9, 11.3], "optB88-vdW": [-0.34, 0.21, 10.6, 11.1, 11.3], "RPBE": [-0.39, 0.19, 10.9, 11.3, 11.5], "bonds_at_the_saddle": "C–O 2.06 Å", "log10_prefactor": 12.9}, {"step": "CO2* → CO2(g)", "times": "3/2", "rev-vdW-DF2": [0.97, 0.97, 6.3, 8.0, 9.2], "r²SCAN+rVV10": [1.22, 1.22, 3.6, 5.8, 7.3], "optB88-vdW": [0.95, 0.95, 6.6, 8.2, 9.4], "RPBE": [0.3, 0.3, 13.0, 13.1, 13.1], "log10_prefactor": 16.6}, {"step": "Ir* → Ir(s)", "reaction_energy_eV": {"rev-vdW-DF2": -1.2, "r²SCAN+rVV10": -1.33, "optB88-vdW": -1.1, "RPBE": -1.08}}, {"step": "3/5 Ir(s) + Si* → 1/5 Ir3Si5(s)", "times": "5/3", "reaction_energy_eV": {"rev-vdW-DF2": -0.43, "r²SCAN+rVV10": -0.56, "optB88-vdW": -0.44, "RPBE": -0.45}}, {"step": "1/2 Ir3Si5(s) → 3/2 IrSi(s) + Si*", "times": "2/3", "reaction_energy_eV": {"rev-vdW-DF2": -0.11, "r²SCAN+rVV10": -0.02, "optB88-vdW": -0.1, "RPBE": -0.1}}]}, {"dose": "SiH2Cl2", "sum": "4 IrSi(s) + SiH2Cl2(g) → Ir4Si5(s) + 2 HCl(g)", "steps": [{"step": "SiH2Cl2(g) → SiH2Cl2*", "rev-vdW-DF2": [-0.44, 0.0, 4.9, 4.9, 4.8], "r²SCAN+rVV10": [-0.51, 0.0, 4.9, 4.9, 4.8], "optB88-vdW": [-0.49, 0.0, 4.9, 4.9, 4.8], "RPBE": [0.24, 0.24, -1.1, -0.4, 0.1]}, {"step": "SiH2Cl2* → SiHCl2* + H*", "rev-vdW-DF2": [-1.63, 0.04, 11.9, 12.0, 12.0], "r²SCAN+rVV10": [-1.97, 0.01, 12.2, 12.2, 12.2], "optB88-vdW": [-1.38, 0.09, 11.3, 11.5, 11.6], "RPBE": [-1.35, 0.13, 10.9, 11.1, 11.3], "bonds_at_the_saddle": "Si–H 1.57 Å", "log10_prefactor": 12.3}, {"step": "SiHCl2* → SiCl2* + H*", "rev-vdW-DF2": [-0.29, 0.45, 8.6, 9.4, 9.9], "r²SCAN+rVV10": [-0.38, 0.48, 8.2, 9.1, 9.7], "optB88-vdW": [-0.28, 0.39, 9.1, 9.9, 10.4], "RPBE": [-0.27, 0.43, 8.7, 9.5, 10.1], "bonds_at_the_saddle": "Si–H 3.04 Å", "log10_prefactor": 13.3}, {"step": "SiCl2* → SiCl* + Cl*", "rev-vdW-DF2": [-0.03, 0.36, 9.1, 9.8, 10.2], "r²SCAN+rVV10": [-0.03, 0.39, 8.7, 9.4, 10.0], "optB88-vdW": [0.01, 0.38, 8.9, 9.6, 10.1], "RPBE": [-0.24, 0.28, 9.9, 10.4, 10.8], "bonds_at_the_saddle": "Si–Cl 3.60 Å", "log10_prefactor": 12.9}, {"step": "SiCl* → Cl* + Si*", "rev-vdW-DF2": [-0.21, 0.41, 8.2, 9.0, 9.5], "r²SCAN+rVV10": [-0.24, 0.5, 7.3, 8.2, 8.8], "optB88-vdW": [-0.2, 0.36, 8.8, 9.5, 9.9], "RPBE": [-0.13, 0.58, 6.4, 7.5, 8.2], "bonds_at_the_saddle": "Si–Cl 2.14 Å", "log10_prefactor": 12.6}, {"step": "Cl* + H* → HCl*", "times": "2", "rev-vdW-DF2": [1.39, 1.47, -1.6, 1.0, 2.8], "r²SCAN+rVV10": [1.67, 1.75, -4.6, -1.4, 0.7], "optB88-vdW": [1.33, 1.43, -1.2, 1.3, 3.1], "RPBE": [1.32, 1.55, -2.4, 0.3, 2.2], "bonds_at_the_saddle": "Cl–H 1.55 Å", "log10_prefactor": 13.9}, {"step": "HCl* → HCl(g)", "times": "2", "rev-vdW-DF2": [0.34, 0.34, 10.9, 11.4, 11.7], "r²SCAN+rVV10": [0.39, 0.39, 10.3, 10.9, 11.4], "optB88-vdW": [0.36, 0.36, 10.6, 11.2, 11.6], "RPBE": [0.0, 0.0, 13.0, 13.1, 13.1], "log10_prefactor": 14.4}, {"step": "4 IrSi(s) + Si* → Ir4Si5(s)", "reaction_energy_eV": {"rev-vdW-DF2": 0.02, "r²SCAN+rVV10": -0.09, "optB88-vdW": -0.02, "RPBE": -0.01}}]}]}, "competing_reactions": {"fastest_steps_of_each_reactant_and_ligand": {"Ir(acac)3*": [{"step": "Ir(acac)3* → Ir(acac)3(g)", "rev-vdW-DF2": [1.97, 1.97, 0.7, 4.3, 6.8], "r²SCAN+rVV10": [2.53, 2.53, -5.3, -0.7, 2.6], "optB88-vdW": [2.11, 2.11, -0.8, 3.0, 5.7], "RPBE": [-0.66, 0.0, 13.0, 13.1, 13.1], "log10_prefactor": 21.6}, {"step": "Ir(acac)3* → Ir(acac)2* + acac*", "values": "as above"}, {"step": "Ir(acac)3* → Ir(CH3C(O)CHC(CH2)O)(acac)2* + H*", "rev-vdW-DF2": [-1.94, 1.17, 1.0, 2.9, 4.2], "r²SCAN+rVV10": [-2.24, 1.07, 2.1, 3.8, 5.0], "optB88-vdW": [-1.95, 1.31, -0.5, 1.6, 3.1], "RPBE": [-1.21, 1.58, -3.4, -0.7, 1.1], "bonds_at_the_saddle": "C–H 1.83 Å", "log10_prefactor": 13.2}], "SiH2Cl2*": [{"step": "SiH2Cl2* → SiH2Cl* + Cl*", "note": "Its lowest proposed path had no saddle. Any further barrier is the height of a pose on that path over the lowest one. In DFT further bonds parted beyond its top.", "rev-vdW-DF2": [-1.77, 0.02, 13.0, 13.1, 13.1], "r²SCAN+rVV10": [-2.05, 0.03, 12.8, 13.0, 13.1], "optB88-vdW": [-1.59, 0.01, 13.0, 13.1, 13.1], "RPBE": [-1.56, 0.0, 13.0, 13.1, 13.1], "log10_prefactor": 13.3}, {"step": "SiH2Cl2* → SiH2Cl2(g)", "rev-vdW-DF2": [0.44, 0.44, 11.6, 12.3, 12.8], "r²SCAN+rVV10": [0.51, 0.51, 10.9, 11.7, 12.2], "optB88-vdW": [0.49, 0.49, 11.2, 11.9, 12.4], "RPBE": [-0.24, 0.0, 13.0, 13.1, 13.1], "log10_prefactor": 16.2}, {"step": "SiH2Cl2* → SiHCl2* + H*", "values": "as above"}], "acac*": [{"step": "acac* → CH3C(O)CHC(CH2)O* + H*", "values": "as above"}]}, "the_precursor_alone": {"about": "One dose and purge of the precursor on the clean face at 400 °C, in rev-vdW-DF2's simulation.", "gases_given_off_less_taken_up_per_nm2": {"CH2CO(g)": 180, "C2H4(g)": 160, "Ir(acac)3(g)": -60, "CO(g)": 59, "CO2(g)": 58, "H2(g)": 27, "CH3CHCH2(g)": 22}, "left_on_each_nm2": {"OH*": 0.7, "O*": 0.21}, "one_of_its_routes": "Ir(acac)3(g) → Ir(s) + 3/2 CH3CHCH2(g) + 3 CH2CO(g) + 3/2 C2H4(g) + 3/2 CO2(g)", "steps": [{"step": "Ir(acac)3(g) → Ir(acac)3*", "values": "as above"}, {"step": "Ir(acac)3* → Ir(acac)2* + acac*", "values": "as above"}, {"step": "Ir(acac)2* → Ir(acac)* + acac*", "values": "as above"}, {"step": "Ir(acac)* → Ir(CH3C(O)CHC(CH2)O)* + H*", "values": "as above"}, {"step": "Ir(CH3C(O)CHC(CH2)O)* → Ir* + CH3C(O)CHC(CH2)O*", "values": "as above"}, {"step": "acac* → CH3C(O)CHC(CH2)O* + H*", "times": "2", "values": "as above"}, {"step": "CH3C(O)CHC(CH2)O* → CH3C(O)CHCCH2* + O*", "times": "3", "values": "as above"}, {"step": "CH3C(O)CHCCH2* → CH2CCH* + CH3CO*", "times": "3", "values": "as above"}, {"step": "CH2CCH* → CHC* + CH2*", "times": "3/2", "values": "as above"}, {"step": "CH3CO* → CH2CO* + H*", "times": "3", "values": "as above"}, {"step": "CH2CO* → CH2CO(g)", "times": "3", "values": "as above"}, {"step": "CH2* → CH* + H*", "times": "3/2", "values": "as above"}, {"step": "CH* + O* → HCO*", "times": "3/2", "values": "as above"}, {"step": "HCO* → CO* + H*", "times": "3/2", "values": "as above"}, {"step": "CH2CCH* + H* → CH3CCH*", "times": "3/2", "values": "as above"}, {"step": "CH3CCH* + H* → CH3CHCH*", "times": "3/2", "values": "as above"}, {"step": "CH3CHCH* + H* → CH3CHCH2*", "times": "3/2", "values": "as above"}, {"step": "CH3CHCH2* → CH3CHCH2(g)", "times": "3/2", "values": "as above"}, {"step": "CHC* + H* → C2H2*", "times": "3/2", "values": "as above"}, {"step": "C2H2* + H* → CH2CH*", "times": "3/2", "values": "as above"}, {"step": "CH2CH* + H* → C2H4*", "times": "3/2", "values": "as above"}, {"step": "C2H4* → C2H4(g)", "times": "3/2", "values": "as above"}, {"step": "CO* + O* → CO2*", "times": "3/2", "values": "as above"}, {"step": "CO2* → CO2(g)", "times": "3/2", "values": "as above"}, {"step": "Ir* → Ir(s)", "values": "as above"}]}, "by_thermodynamics": {"about": "Each reactant's most favourable overall reaction by itself or with the film, whatever its rate, among the calculated solids and this network's gases, by rev-vdW-DF2's free energy at 300 °C.", "Ir(acac)3": {"reaction": "5 IrSi(s) + Ir(acac)3(g) → 2 Ir3Si(s) + 3 SiO2(s) + 39/4 C(s) + 21/4 CH4(g)", "electronic energy, and free energy at 200, 300 and 400 °C with each gas at 1 bar, in eV": {"rev-vdW-DF2": [-15.49, -17.62, -17.99, -18.34], "r²SCAN+rVV10": [-16.54, -18.67, -19.04, -19.38], "optB88-vdW": [-16.14, -18.26, -18.63, -18.98], "RPBE": [-13.31, -15.44, -15.81, -16.16]}, "agreement": "The functionals agree on the sign at 300 °C, where they differ by up to 3.23 eV, or 18% of its mean size."}, "SiH2Cl2": {"reaction": "2 IrSi(s) + SiH2Cl2(g) → 1/2 Ir4Si5(s) + 1/2 SiCl4(g) + H2(g)", "electronic energy, and free energy at 200, 300 and 400 °C with each gas at 1 bar, in eV": {"rev-vdW-DF2": [-0.34, -0.47, -0.5, -0.52], "r²SCAN+rVV10": [-0.38, -0.51, -0.53, -0.55], "optB88-vdW": [-0.29, -0.42, -0.44, -0.46], "RPBE": [-0.22, -0.35, -0.37, -0.39]}, "agreement": "The functionals agree on the sign at 300 °C, where they differ by up to 0.16 eV, or 35% of its mean size."}}, "decomposition_in_the_gas": {"method": "Single points in Gaussian bases in our DFT code, on PBE0-D3(BJ) structures, for the single steps that a search with the learned potential OrbMol-v2 found likeliest. Saddles have transition-state theory's rates, and bonds that break without one a ceiling, from rejoining at every collision. The rates are for 10 Pa of the vapour in 100 Pa of N2, and are forward ones alone, so less is lost where the products rejoin. Surfaces, chains and routes of several steps aren't counted, and can be far faster. Against 5 measured rates of silanes' and aluminium alkyls' eliminations at high pressure, the rates were off by a mean factor of 18.1 in ωB97M-V, 19.8 in PBE0-D3(BJ) and 86.0 in r²SCAN-D4. As free-energy barriers, in ωB97M-V, 8 differences between them of over 0.2 eV (0.68 on average) were 29% off, and 100% had the right sign. So ωB97M-V missed our pass mark (tenfold, with differences under 50% off and 85% right in sign). No transition metal's rate was checked, nor the slowing at low pressure. These rates aren't in the simulation.", "Ir(acac)3": {"fastest_at_400_°C": "Ir(acac)3 → Ir(acac)2 + acac", "log10 of a ceiling on the calculated channels' forward rate per second at 200, 300 and 400 °C": {"ωB97M-V": [-12.3, -6.2, -2.0], "PBE0-D3(BJ)": [-11.5, -5.6, -1.4], "r²SCAN-D4": [-12.6, -6.5, -2.2], "ωB97M(2)": [-14.3, -7.9, -3.4]}}, "SiH2Cl2": {"fastest_at_400_°C": "SiH2Cl2 → SiHCl + HCl", "log10 of the calculated channels' forward rate per second at 200, 300 and 400 °C": {"ωB97M-V": [-18.9, -13.3, -9.4], "PBE0-D3(BJ)": [-17.4, -12.1, -8.4], "r²SCAN-D4": [-18.2, -12.7, -8.9], "ωB97M(2)": [-19.7, -14.0, -10.0], "CCSD(T)": [-19.3, -13.6, -9.7]}}}}, "simulated_growth": {"about": "Simulated every 25 °C. Growth is the metal's atoms a nm² in the last cycle, and counts from 0.15. It's unlimited, as in chemical vapour deposition, if it's over 30 or if a dose of the precursor by itself still deposits over a quarter as much after 200 to 1,900 s of it, on the shared steps, which lack any traps or routes that this cycle's add. That deposit may then still be changing, by tenfold or more. What one reactant deposits otherwise is named at about that share, and etching is a net loss of the metal. Such rates assume an endless supply of gas. Self-limited growth needn't be saturated, since the cycle may clear the residues that stop a reactant by itself. A window is where growth is self-limited, the metal's share of the deposit is within 9 at.% of the film's, the precursor doesn't go on depositing with its residues, and no foreign solid is named. One is named only if it's favoured at the end of every dose (in unlimited growth, of the precursor's), among the elements and the incomplete set of compounds, nearly all binary, that were calculated. The face also has to hold over one atom a nm² of each of its foreign elements, even if only in whole ligands, so a solid may be favoured within a window too. Of several, the one that gains most for each of its atoms is named, though another may be more stable. Wherever growth passed those tests as self-limited, up to five cycles were also run with the precursor's dose 100 times as long, and likewise with that of any co-reactant with Al or Zn. The precursor's part of a deposit is its metal, and that co-reactant's is all the rest. Unless that part was then under 4.5 atoms a nm², or under 7.5 times the usual growth, whole runs followed with the dose 10 and 100 times as long, and one that swings gives its mean. A rise from one length to the next is steep if each usual dose's length adds over 0.15 atoms a nm², and over a quarter of the usual growth. Growth doesn't count as self-limited where that part passes 45 atoms a nm² (80 for the precursor on a metal, with a co-reactant of Si or B, or with one of Al or Zn where the precursor alone deposits under 0.15) with or after a steep rise, even if it then levels off. Where the hundredfold dose gave under 45, but over 13.5 and over 22.5 times the usual growth, a dose 1,000 times as long was run too, which counts only if its own rise is steep. All those runs start from the clean face, which a longer dose can poison sooner, so a rise can be missed. The amounts are given up to 400 °C, and not for the further runs. All four functionals put every checked deposition from a halide, a carbonyl or RuO4 too far uphill, by about half of its enthalpy's mean size, so a lack of growth, or etching, may be false even where they agree.", "doubt": "Any metal from the precursor by itself grows at this compound face's rates, though it would soon cover the face, so such growth may be false. The precursor's carbon has no sink in the model's main runs, so any that stays shuts the face, and limits the growth by assumption. A lack of deposition by the precursor alone, or a window's upper end, is therefore no sign that it's stable. In the other limit, if its carbon can also become graphite with no barrier, which may be too easy, the precursor alone first goes on depositing at 250 °C in rev-vdW-DF2. Only bare C atoms and chains become graphite, so any other fragments can jam the face, and delay that by over 100 K. ", "rev-vdW-DF2": {"outcomes": {"50 to 150 °C": "no growth of IrSi, with solid SiO2 favoured", "175 °C": "no growth of IrSi, with solid C favoured", "200 to 225 °C": "no growth of IrSi, with solid SiO2 favoured", "250 to 325 °C": "unlimited growth, with solid C favoured", "350 to 375 °C": "unlimited growth, off the film's composition, with solid C favoured", "400 to 425 °C": "unlimited growth, off the film's composition, with solid SiO2 favoured", "450 °C": "unlimited growth, off the film's composition", "475 °C": "unlimited growth", "500 to 650 °C": "unlimited growth, off the film's composition"}, "°C": [100, 150, 200, 250, 300, 350, 400], "Ir in a cycle": [0, 0, 0, 0.23, 4.0, 16, 61], "Si in a cycle": [0, 0, 0.0077, 0.25, 4.3, 7.6, 16], "Ir from the precursor alone, with no sink for its carbon": [0, 0, 0.0079, 0.45, 3.4, 15, 60], "Ir from the precursor alone, if its residues can form solids, and its carbon graphite, with no barrier": [0, 0, 0.0079, 0.45, 3.4, 15, 60], "C left in broken ligands by its first dose": [1.5, 9.4, 8.7, 3.3, 0.072, 0, 0], "at_225_°C_where_the_cycles_give_no_growth": {"left_on_each_nm2": {"OH*": 5.0, "SiCl2*": 4.3, "H*": 0.27}, "most_limiting_step": "H2O* → H2O(g), in the dose and purge of Ir(acac)3. Its barrier on the bare face is 0.73 eV. Made ten times faster both ways, it raises the growth a few cycles later from 0.0095 to 0.05, the most of 37 tried that pile up no residue. Over the last 20 of 200 more cycles the mean growth is 0.053 with that haste, and 0.0096 without."}}, "r²SCAN+rVV10": {"outcomes": {"50 to 200 °C": "no growth of IrSi, with solid SiO2 favoured", "225 to 250 °C": "no growth of IrSi, with solid C favoured", "275 to 300 °C": "no growth of IrSi, with solid SiO2 favoured", "325 to 450 °C": "unlimited growth, with solid C favoured", "475 to 650 °C": "unlimited growth, off the film's composition, with solid C favoured"}, "°C": [100, 150, 200, 250, 300, 350, 400], "Ir in a cycle": [0, 0, 0, 0.0059, 0.069, 0.63, 5.0], "Si in a cycle": [0, 0, 0, 0.0088, 0.073, 0.69, 5.8], "Ir from the precursor alone, with no sink for its carbon": [0, 0, 0, 0, 0.099, 0.73, 4.5], "Ir from the precursor alone, if its residues can form solids, and its carbon graphite, with no barrier": [0, 0, 0, 0, 0.098, 0.7, 4.3], "C left in broken ligands by its first dose": [8.0, 12, 12, 9.3, 6.0, 2.5, 0.87], "at_300_°C_where_the_cycles_give_no_growth": {"left_on_each_nm2": {"OH*": 4.7, "SiCl2*": 4.2, "H*": 0.32, "Cl*": 0.094}, "most_limiting_step": "H2O* → H2O(g), in the dose and purge of Ir(acac)3. Its barrier on the bare face is 0.92 eV. Made ten times faster both ways, it raises the growth a few cycles later from 0.069 to 0.17, the most of 36 tried that pile up no residue. Over the last 20 of 200 more cycles the mean growth is 0.22 with that haste, and 0.069 without."}}, "optB88-vdW": {"outcomes": {"50 to 275 °C": "no growth of IrSi, with solid SiO2 favoured", "300 to 350 °C": "self-limited growth, with solid SiO2 favoured", "375 to 400 °C": "unlimited growth, with solid SiO2 favoured", "425 °C": "unlimited growth, with solid SiO2 favoured; a dose converts or removes nearly all of the main solid within reach, so the amounts may depend on that assumed depth", "450 to 525 °C": "unlimited growth, off the film's composition, with solid SiO2 favoured", "550 to 650 °C": "unlimited growth, off the film's composition"}, "°C": [100, 150, 200, 250, 300, 350, 400], "Ir in a cycle": [0, 0, 0, 0.015, 0.29, 2.3, 6.6], "Si in a cycle": [0, 0, 0, 0.024, 0.36, 3.0, 8.7], "Ir from the precursor alone, with no sink for its carbon": [0, 0, 0, 0, 0.026, 0.52, 4.7], "Ir from the precursor alone, if its residues can form solids, and its carbon graphite, with no barrier": [0, 0, 0, 0, 0.026, 0.52, 4.7], "atoms a nm² in a cycle with longer doses of Ir(acac)3": {"350 °C": {"times as long": [1, 10, 100], "Ir": [2.3, 4.9, 30], "Si": [3.0, 6.0, 7.3]}}, "C left in broken ligands by its first dose": [0.054, 2.4, 10, 6.3, 0, 0, 0], "at_275_°C_where_the_cycles_give_no_growth": {"left_on_each_nm2": {"OH*": 4.9, "SiCl2*": 4.0, "Cl*": 0.24, "SiCl*": 0.12}, "most_limiting_step": "H2O* → H2O(g), in the dose and purge of SiH2Cl2. Its barrier on the bare face is 0.68 eV. Made ten times faster both ways, it raises the growth a few cycles later from 0.062 to 0.41, the most of 37 tried that pile up no residue. Over the last 20 of 200 more cycles the mean growth is 0.39 with that haste, and 0.062 without."}}, "RPBE": {"outcomes": {"50 to 650 °C": "no growth of IrSi"}, "°C": [100, 150, 200, 250, 300, 350, 400], "Ir in a cycle": [0, 0, 0, 0, 0, 0, 0], "Si in a cycle": [0, 0, 0, 0, 0, 0, 0], "Ir from the precursor alone, with no sink for its carbon": [0, 0, 0, 0, 0, 0, 0], "Ir from the precursor alone, if its residues can form solids, and its carbon graphite, with no barrier": [0, 0, 0, 0, 0, 0, 0], "still_changing_in_the_last_cycle": "300 and 425 to 450 °C", "C left in broken ligands by its first dose": [0, 0, 0, 0, 0, 0, 0], "at_400_°C_where_the_cycles_give_no_growth": {"left_on_each_nm2": {"Si*": 7.0, "SiCl*": 0.26}, "most_limiting_step": "None was confirmed. Making SiH2Cl2* → SiHCl2* + H* ten times faster both ways raises the growth a few cycles later from 1.5e-08 to 1.7e-07, the most of 8 tried that pile up no residue, but that gain fades. Over the last 20 of 200 more cycles the mean growth is 1.2e-08 with that haste, and -2.6e-09 without. No other step was followed so long."}}, "rev-vdW-DF2, if every adsorbate crowds every other": {"50 to 100 °C": "no growth of IrSi", "125 °C": "no growth of IrSi, with solid SiO2 favoured", "150 to 650 °C": "no growth of IrSi"}, "rev-vdW-DF2, if a metal atom can join or leave the film with one halogen, as at a kink": {"50 to 150 °C": "no growth of IrSi, with solid SiO2 favoured", "175 °C": "no growth of IrSi, with solid C favoured", "200 to 225 °C": "no growth of IrSi, with solid SiO2 favoured", "250 to 325 °C": "unlimited growth, with solid C favoured", "350 to 375 °C": "unlimited growth, off the film's composition, with solid C favoured", "400 to 425 °C": "unlimited growth, off the film's composition, with solid SiO2 favoured", "450 °C": "unlimited growth, off the film's composition", "475 °C": "unlimited growth", "500 to 650 °C": "unlimited growth, off the film's composition"}}, "one_simulated_cycle": {"about": "Cycle 100 of rev-vdW-DF2's simulation at 250 °C, on each nm². Only the largest amounts are given.", "doses": [{"dose": "Ir(acac)3", "gases_given_off_less_taken_up": {"CH2CO(g)": 0.56, "C2H4(g)": 0.39, "CO2(g)": 0.33, "CH3CHCH2(g)": 0.28, "Ir(acac)3(g)": -0.23, "HCl(g)": 0.059, "SiCl2(g)": 0.036}, "left_after_its_purge": {"SiCl2*": 3.9, "OH*": 3.8, "Cl*": 0.48, "CH3*": 0.069, "CH2CO*": 0.056, "H*": 0.054}, "change_in_solids": {"IrSi(s)": 0.56, "Ir4Si5(s)": -0.05, "Ir3Si4(s)": -0.03}}, {"dose": "SiH2Cl2", "gases_given_off_less_taken_up": {"SiH2Cl2(g)": -0.85, "SiCl2(g)": 0.57, "H2(g)": 0.49, "HCl(g)": 0.43, "CH2CO(g)": 0.073, "C2H4(g)": 0.06, "H2O(g)": 0.043}, "left_after_its_purge": {"SiCl2*": 4.0, "OH*": 3.8, "Cl*": 0.28, "H*": 0.12, "CH3*": 0.071}, "change_in_solids": {"IrSi(s)": -0.36, "Ir4Si5(s)": 0.056, "Ir3Si4(s)": 0.034}}]}, "simulated_window_up_to_400_°C": {"rev-vdW-DF2": "none", "r²SCAN+rVV10": "none", "optB88-vdW": "none", "RPBE": "none", "agreement": "No functional has one.", "rev-vdW-DF2, if every adsorbate crowds every other": "none", "rev-vdW-DF2, if a metal atom can join or leave the film with one halogen, as at a kink": "none", "self-limited growth, without the window's other conditions": {"rev-vdW-DF2": "none", "r²SCAN+rVV10": "none", "optB88-vdW": "300 to 350 °C", "RPBE": "none"}}}